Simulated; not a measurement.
{"formula": "NiAl2Si", "space_group": "Pnma", "property": "orbital make-up of the electronic states", "method": {"name": "r²SCAN, with Löwdin's projections of the states", "program": "our DFT code", "known_error": "In our tests on 61 crystals, our DFT code and VASP agreed within 0.05 eV on a centre and 1 point on a share nine times in ten, but another choice of orbitals often changes a share by 10 to 60% of itself, and typically moves a centre by 0.1 eV, or by 0.3 for an early metal's d and 0.7 for a metal's p."}, "notes": ["Our DFT code projects the states on free atoms' orbitals, made orthogonal by Löwdin's method, and our own script averages over energy, so counts and shares are approximate.", "A shell's centre is the mean energy of the middle 80% of its filled states, over all its element's atoms, and its marks are the means around their 10% and 90% points. Its count includes its share of the bonds, so a formally empty shell has one too.", "Energies are from the Fermi level, and states are counted down to −12 eV, or −17 for Al 3p and Si 3p. A shell may have gaps between its marks, so its centre is a mean and needn't be a level. Weight in a distant band can pull a mark far out, and the centre too.", "Densities of states are of both spins, and are converged to about 5%, except beside narrow peaks and in dips. Those at the Fermi level are averaged over about 0.1 eV, so beside a steep edge they take in its tail.", "The rest of the states lies in shells that aren't named, such as most elements' outer s, or in no orbital, as between the atoms. Most metals' empty p shells aren't projected on, so their neighbours' counts and shares take in part of that weight."], "structure": {"cell": {"a": 6.185, "b": 7.413, "c": 4.846}, "sites": [["Ni", "4c", 0.1495, 0.25, 0.0298], ["Al", "8d", 0.1586, 0.5511, 0.8293], ["Si", "4c", 0.0301, 0.25, 0.5642]], "relaxed_in": "r²SCAN", "starting_structure": "a calculated one from the Alexandria database"}, "values": {"filled_shells": {"Ni 3d": {"electrons_per_atom": 8.9, "centre_eV": -3.16, "lower_mark_eV": -4.6, "upper_mark_eV": -1.7}, "Al 3p": {"electrons_per_atom": 2.2, "centre_eV": -5.11, "lower_mark_eV": -10.3, "upper_mark_eV": -1.4}, "Si 3p": {"electrons_per_atom": 2.9, "centre_eV": -4.35, "lower_mark_eV": -8.3, "upper_mark_eV": -1.1}}, "states_at_the_fermi_level_per_eV_per_atom": 0.23, "mean_states_per_eV_per_atom_in_ranges_from_the_fermi_level": {"−1.5 to 0 eV": 0.3, "−0.3 to 0 eV": 0.24, "0 to 0.3 eV": 0.23, "0 to 1.5 eV": 0.34}, "shares_at_the_fermi_level_percent": {"Al 3p": 26, "Si 3p": 25, "Ni 3d": 23, "the rest": 26}, "states_at_the_fermi_level_per_eV_per_atom_of_its_element": {"Ni 3d": 0.21, "Al 3p": 0.12, "Si 3p": 0.22}}, "ground_state": {"method": "r²SCAN", "program": "our DFT code", "energy_above_hull_meV_per_atom": 113, "magnetic_order": "none"}, "notes_on_the_results": {"notes": ["Within 1.5 eV of the Fermi level the density of states, per eV and atom and averaged over about 0.1 eV, is highest (0.43) at +1.40 eV. Within 1.5 eV of the Fermi level it is lowest (0.23) at −0.05 eV."]}, "run_times": {"this_property": ["Our DFT code, r²SCAN single point with density of states (16 atoms, 240 k-points, 1,386-point k-mesh for the density of states): 47 s on 16 vCPUs (Intel Xeon)."]}}